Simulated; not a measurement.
{"formula": "Li2BeB2O5", "space_group": "C2/c", "property": "refractive index and optical absorption", "method": {"name": "r²SCAN by independent particles, moved to HSE06's gap, without excitons, local fields, phonons or spin–orbit coupling", "program": "dft", "known_error": "In our tests on 54 crystals with direct gaps over 1.2 eV, it missed the refractive index measured below the gap by 3% on average, while Abbe numbers were about a quarter too high, and absorption near the edge was often only half the measured."}, "notes": ["The onsets share the error of HSE06's gap. In our tests on 19 crystals other than halides to which it gave over 6 eV, HSE06 missed the measured gap, mostly an edge of absorption, by 0.65 eV on average, and was usually too narrow.", "The remaining notes are on the crystal's structure and ground state.", "The gap in r²SCAN is typically 20 to 30% too narrow, by our tests."], "values": {"refractive_index_at_long_wavelengths": 1.58, "electronic_permittivity": 2.51, "refractive_index_at_589_nm": 1.6, "refractive_index_at_589_nm_by_polarisation": {"at 37° from c": 1.54, "at 30° from a": 1.61, "along b": 1.63}, "birefringence_at_long_wavelengths": 0.09, "birefringence_at_589_nm": 0.092, "abbe_number": 79, "onset_of_direct_absorption_at_1_per_μm_eV": 7.83, "onset_above_band_gap_eV": 0.3, "onset_of_direct_absorption_at_10_per_μm_eV": 8.53, "direct_absorption_at_589_nm_per_μm": 0, "efficiency_of_an_ideal_solar_cell_0.5_μm_thick_by_direct_absorption_percent": 0.0}, "structure": {"cell": {"a": 5.38, "b": 8.301, "c": 7.955, "beta": 96.84}, "sites": [["Li", "8f", -0.0016, 0.2237, 0.0687], ["Be", "4e", 0, 0.7626, 0.25], ["B", "8f", 0.1869, 0.4865, 0.1679], ["O", "4e", 0, 0.4116, 0.25], ["O", "8f", 0.1515, 0.1186, 0.891], ["O", "8f", 0.1857, 0.3511, 0.65]], "relaxed_in": "r²SCAN", "starting_structure": "a calculated one from the Open Quantum Materials Database"}, "ground_state": {"method": "r²SCAN", "program": "dft", "energy_above_hull_meV_per_atom": 33, "magnetic_order": "none"}, "notes_on_the_results": {"notes": ["Every transition is moved up by 1.15 eV, which makes the least direct gap 7.63 eV, as in HSE06. The band gap in HSE06 is 7.53 eV, and without phonons nothing is absorbed between the two.", "The transition across r²SCAN's least direct gap, at Γ, is weak: its Kane energy 2|p|²/m is 0.55 eV, as a mean over polarisations. The first transition at that point whose mean Kane energy is 1 eV or more lies 0.65 eV higher.", "Some polarisation reaches 1 per μm at 7.65 eV, and at 8.32 eV all of them do, a spread of 0.66 eV. The first polarisation lies along a and the last at 27° from c, 70° apart.", "Up to 15 eV, the mean ε₂, smoothed by 0.1 eV, has peaks of 2.6 at 10.2 eV and 2.6 at 12.5 eV."]}, "run_times": {"this_property": ["HSE06 single point with band energies (20 atoms, 30 k-points, bands at 5 k-points): 16 s on 16 vCPUs (Intel Xeon).", "r²SCAN single point with independent-particle optics (20 atoms, 96 k-points, 48-point k-mesh for the optics, 93 bands, k·p interpolation between the k-points): 85 s on 4 vCPUs (Intel Xeon).", "r²SCAN single point with independent-particle optics (20 atoms, 96 k-points, 1 k-point for the optics, 34 empty bands): 30 s on 4 vCPUs (Intel Xeon).", "Together these used 12 vCPU-minutes."]}}